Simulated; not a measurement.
{"formula": "NaTi2SbO6", "space_group": "P4mm", "property": "Mössbauer parameters", "of": {"nucleus": "121Sb"}, "method": {"name": "r²SCAN", "program": "dft", "known_error": "In our tests its isomer shifts missed 16 measured ones by 0.5 mm/s on average, and its quadrupole couplings missed 83 measured ones of various elements, three of them Sb's, by 10% in the median."}, "notes": ["The parameters are for atoms at rest. Velocities are for the γ ray of 37.13 keV. The coupling is eQVzz, for the ground level's tabulated quadrupole moment Q of −543 mb (Stone, IAEA, INDC(NDS)-0833, 2021).", "The isomer shift is against InSb, from the density at the nucleus by a straight line that is fitted to the measured shifts of 16 sites. In our tests that line put InSb itself at +0.47 mm/s, and not at zero. How well it ranks similar crystals hasn't been tested.", "Spin–orbit coupling is left out, which can move the gradients at and beside Sb. In our tests it moved some heavy elements' by next to nothing, and Bi's in Bi₂Se₃ by over half.", "The remaining notes are on the crystal's structure and ground state.", "The gap in r²SCAN is typically 20 to 30% too narrow, by our tests."], "values": {"sites": {"Sb": {"isomer_shift_mm_per_s": -6.1, "quadrupole_coupling_mm_per_s": 9.69, "Vzz_1e21_V_per_m2": -22.1, "asymmetry": 0, "Vzz_axis": "along c"}}}, "structure": {"cell": {"a": 5.346, "c": 4.468}, "sites": [["Na", "1a", 0, 0, 0], ["Ti", "2c", 0.5, 0, 0.4485], ["Sb", "1b", 0.5, 0.5, 0.0743], ["O", "2c", 0.5, 0, 0.83], ["O", "4d", 0.2602, 0.2602, 0.3252]], "relaxed_in": "r²SCAN", "starting_structure": "a calculated one, made by putting other elements into a structure from the Materials Project or the Crystallography Open Database and relaxing it with the learned potential PET-OMat"}, "ground_state": {"method": "r²SCAN", "program": "dft", "energy_above_hull_meV_per_atom": 43, "magnetic_order": "none"}, "notes_on_the_results": {"notes": ["By Löwdin's projections, Sb's valence shell holds 1.74 s and 1.77 p electrons, of which the p orbital along the axis of Vzz holds 0.74 electrons, and the two across it 0.52 each on average. These counts move charge from anions to cations, so they compare only between sites with like neighbours, and to about 0.03 electron. In our tests such counts followed large changes of a gradient, but not always those of about 10%. In a few test crystals an s electron was worth about −19 mm/s of shift, and a p electron +1."]}, "run_times": {"this_property": ["r²SCAN single point with electric field gradients (10 atoms, 300 k-points): 22 s on 4 vCPUs (Intel Xeon).", "r²SCAN single point (10 atoms, 300 k-points): 23 s on 4 vCPUs (Intel Xeon).", "Together these used 3.0 vCPU-minutes."]}}